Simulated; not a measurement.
{"formula": "YAsSe", "space_group": "Pnma", "property": "core-level shift in X-ray photoemission", "of": {"line": "As 3d", "reference": "arsenic, in space group 166"}, "method": {"name": "r²SCAN without spin–orbit coupling, with a core electron lifted to the Fermi level on one atom in a supercell of 96 atoms, and the valence electrons relaxed (ΔSCF). Our own script subtracts the reference crystal's result", "program": "VASP 6.6.1", "known_error": "In our tests on 43 lines of metals it missed the measured shifts by 0.3 eV on average, and Pd's and Pt's in intermetallics were about 0.6 too high."}, "notes": ["A positive shift is a higher binding energy than the reference's. The initial-state part is from the level's depth in the ground state, and the screening part is positive where the hole is screened less well than in the reference. Satellites, vibrations and surfaces are left out.", "The level's depth is from the crystal's own cell, and the screening part from two runs of the supercell with the same settings, with the hole and without. There the hole's atom is a species of its own, and the others may have softer PAW files.", "The reference was calculated at its measured structure."], "caution": "Some of these results are doubtful; see the notes after them.", "structure": {"cell": {"a": 17.545, "b": 3.896, "c": 3.943}, "sites": [["Y", "4c", 0.1398, 0.25, 0.2339], ["As", "4c", 0.0019, 0.25, 0.711], ["Se", "4c", 0.3126, 0.25, 0.2363]], "relaxed_in": "r²SCAN", "starting_structure": "a calculated one from the Materials Project"}, "values": {"binding_energy_from_the_fermi_level_eV": 40.76, "binding_energy_shift_eV": -0.94, "initial_state_part_eV": -0.98, "screening_part_eV": 0.04, "counted_from": "the Fermi level", "reference_counted_from": "the Fermi level"}, "ground_state": {"method": "r²SCAN", "program": "our DFT code", "energy_above_hull_meV_per_atom": 0, "magnetic_order": "none"}, "notes_on_the_results": {"notes": ["The supercell has few carriers with which to screen the hole, and its Fermi level rises by 0.2 eV, so the energy may be too high by up to that much.", "In the supercell of the reference, arsenic, the hole raises the Fermi level by 0.2 eV, so these energies may all be too low by up to that much.", "Its levels on this mesh of k-points leave a gap of 0.4 eV, in whose middle the Fermi level is taken to lie.", "The remaining notes are on the crystal's structure and ground state.", "The ground state's bands, in r²SCAN, touch or overlap only slightly, and that functional can close a real gap."]}, "run_times": {"this_property": ["VASP, r²SCAN ground state with its core levels, 2 runs: 33 s (2 atoms, 5,488 k-points) and 2.4 min (12 atoms, 324 k-points) on 16 vCPUs (AMD EPYC).", "VASP, r²SCAN ΔSCF core-level binding energy from a ground state and a core-hole run, 2 runs: 2.6 min (32 atoms, 28 k-points) and 18 min (96 atoms, 16 k-points) on 16 vCPUs (AMD EPYC).", "Together these used 6.2 vCPU-hours.", "Its runs, timed or not, include those on its reference."]}}